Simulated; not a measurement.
{"formula": "YCuTeS", "space_group": "P2_1/c", "property": "refractive index and optical absorption", "method": {"name": "r²SCAN by independent particles, moved to HSE06's gap, without excitons, local fields, phonons or spin–orbit coupling", "program": "dft", "known_error": "In our tests on 54 crystals with direct gaps over 1.2 eV, it missed the refractive index measured below the gap by 3% on average, while Abbe numbers were about a quarter too high, and absorption near the edge was often only half the measured."}, "notes": ["If p, d or f levels of Te form a band edge, spin–orbit coupling mixes them, which can brighten a weak or forbidden transition, though not one that parity forbids, and can shrink the spread between polarisations.", "The onsets share the error of HSE06's gap. In our tests on 80 compounds of Cu or Ag, HSE06 missed the measured gap by 0.35 eV on average, and was usually too narrow.", "The remaining notes are on the crystal's structure and ground state.", "r²SCAN puts Cu's and Ag's filled d levels too high, so such a compound's gap is typically 0.6 to 1.1 eV too narrow, and can close.", "With spin–orbit coupling a gap in r²SCAN is usually too narrow, so it needn't be nearer the real one than the gap without."], "caution": "Some of these results are doubtful; see the notes after them.", "values": {"refractive_index_at_long_wavelengths": 3.25, "electronic_permittivity": 10.6, "refractive_index_at_589_nm": 3.82, "refractive_index_at_589_nm_by_polarisation": {"at 27° from a": 3.57, "along b": 3.9, "at 24° from c": 3.96}, "birefringence_at_long_wavelengths": 0.214, "birefringence_at_589_nm": 0.387, "abbe_number": null, "onset_of_direct_absorption_at_1_per_μm_eV": 1.14, "onset_above_band_gap_eV": 0.01, "onset_of_direct_absorption_at_10_per_μm_eV": 2.26, "direct_absorption_at_589_nm_per_μm": 6.4, "efficiency_of_an_ideal_solar_cell_0.5_μm_thick_by_direct_absorption_percent": 32.2}, "structure": {"cell": {"a": 6.309, "b": 7.42, "c": 7.441, "beta": 92.73}, "sites": [["Y", "4e", 0.1377, 0.0227, 0.2699], ["Cu", "4e", 0.4229, 0.6543, 0.4637], ["Te", "4e", 0.3791, 0.1115, 0.7242], ["S", "4e", 0.0774, 0.7322, 0.4993]], "relaxed_in": "r²SCAN", "starting_structure": "a guess, made by putting other elements into another crystal's structure, and relaxing or resizing it with learned potentials"}, "ground_state": {"method": "r²SCAN", "program": "dft", "energy_above_hull_meV_per_atom": 35, "magnetic_order": "none"}, "notes_on_the_results": {"notes": ["Every transition is moved up by 0.42 eV, which makes the least direct gap 1.14 eV, as in HSE06. That is also its band gap, to within 0.02 eV.", "The transition across r²SCAN's least direct gap, at Γ, is weak: its Kane energy 2|p|²/m is 0.74 eV, as a mean over polarisations. The first transition at that point whose mean Kane energy is 1 eV or more lies 2.23 eV higher.", "Some polarisation reaches 1 per μm at 1.14 eV, and at 1.54 eV all of them do, a spread of 0.40 eV. The first polarisation lies at 29° from c and the last at 37° from a, 79° apart.", "Up to 8 eV, the mean ε₂, smoothed by 0.1 eV, has peaks of 13 at 3.4 eV and 9.1 at 5.9 eV.", "Light of 589 nm lies above the direct gap, so the index there is the real part of a complex one, which we haven't tested and which can change fast with the wavelength. The mean index rises by 0.4169 from 656 to 486 nm, for an Abbe number of 6.8, which doesn't count, since the crystal absorbs at or near those wavelengths.", "Sunlight (AM1.5G) offers 43.3 mA/cm² above the band gap of 1.13 eV, of which a film 500 nm thick on a mirror, with no reflection at its front, absorbs 41.8. With only the radiative loss of a perfect absorber with that gap, a film's efficiency would be 32.2%.", "Spin–orbit coupling, which is left out, narrows the least direct gap by 0.14 eV, and may move the onsets by as much."]}, "run_times": {"this_property": ["HSE06 single point with band energies (16 atoms, 54 k-points, bands at 4 k-points): 37 s on 16 vCPUs (AMD EPYC).", "HSE06 single point (16 atoms, 54 k-points): 34 s on 16 vCPUs (AMD EPYC).", "r²SCAN single point with independent-particle optics (16 atoms, 96 k-points, 48-point k-mesh for the optics, 190 bands, k·p interpolation between the k-points): 2.3 min on 4 vCPUs (AMD EPYC).", "r²SCAN single point with independent-particle optics (16 atoms, 96 k-points, 1 k-point for the optics, 44 empty bands): 57 s on 4 vCPUs (AMD EPYC).", "Together these used 32 vCPU-minutes."]}}